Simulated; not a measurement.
{"formula": "TlLaGeS4", "space_group": "P2_1/m", "property": "orbital make-up of the electronic states", "method": {"name": "r²SCAN+rVV10, with Löwdin's projections of the states", "program": "our DFT code", "known_error": "In our tests on 61 crystals, our DFT code and VASP agreed within 0.05 eV on a centre and 1 point on a share nine times in ten, but another choice of orbitals often changes a share by 10 to 60% of itself, and typically moves a centre by 0.1 eV, or by 0.3 for an early metal's d and 0.7 for a metal's p."}, "notes": ["Our DFT code projects the states on free atoms' orbitals, made orthogonal by Löwdin's method, and our own script averages over energy, so counts and shares are approximate.", "A shell's centre is the mean energy of the middle 80% of its filled states, over all its element's atoms, and its marks are the means around their 10% and 90% points. Its count includes its share of the bonds, so a formally empty shell has one too.", "Energies are from the valence-band top, and states are counted down to −12 eV, or −17 for Tl 6s, Tl 6p, La 5d, Ge 4s, Ge 4p and S 3p. A shell may have gaps between its marks, so its centre is a mean and needn't be a level. Weight in a distant band can pull a mark far out, and the centre too.", "The shares of the highest filled and the lowest empty state are means over any states that are degenerate with them. Those within 0.3 eV can differ, since a flatter band nearby can outweigh that state.", "The rest of the states lies in shells that aren't named, such as most elements' outer s, or in no orbital, as between the atoms. Most metals' empty p shells aren't projected on, so their neighbours' counts and shares take in part of that weight.", "The d shell of La is wide enough to take in part of the neighbours' states, so its weight in the filled states can be too high.", "The f shell of La is empty in the free atom, so its count is mixed in from other states, and its weight in the filled states depends much on the projection.", "r²SCAN puts the empty f levels of La too low, so their share of the lowest empty states can be too high.", "These states are calculated without spin–orbit coupling, which would split Tl 6p.", "The remaining notes are on the crystal's structure and ground state.", "The gap in r²SCAN+rVV10 is typically 20 to 30% too narrow, by our tests."], "values": {"filled_shells": {"Tl 6s": {"electrons_per_atom": 1.9, "centre_eV": -3.68, "lower_mark_eV": -5.1, "upper_mark_eV": -0.7}, "Tl 6p": {"electrons_per_atom": 0.8, "centre_eV": null, "lower_mark_eV": null, "upper_mark_eV": -1.0}, "La 5d": {"electrons_per_atom": 1.7, "centre_eV": null, "lower_mark_eV": null, "upper_mark_eV": -0.9}, "La 4f": {"electrons_per_atom": 0.2, "centre_eV": -1.27, "lower_mark_eV": -4.8, "upper_mark_eV": -0.4}, "Ge 4s": {"electrons_per_atom": 1.2, "centre_eV": -9.8, "lower_mark_eV": -13.8, "upper_mark_eV": -6.3}, "Ge 4p": {"electrons_per_atom": 2.2, "centre_eV": null, "lower_mark_eV": null, "upper_mark_eV": -2.6}, "S 3p": {"electrons_per_atom": 4.6, "centre_eV": -1.87, "lower_mark_eV": -4.7, "upper_mark_eV": -0.5}}, "shares_within_0.3_eV_of_the_valence_band_top_percent": {"S 3p": 85, "Tl 6s": 8, "La 5d": 2, "La 4f": 2, "Tl 6p": 1, "Ge 4p": 1, "the rest": 3}, "shares_within_0.3_eV_of_the_conduction_band_bottom_percent": {"La 5d": 26, "Ge 4s": 22, "S 3p": 20, "Tl 6p": 18, "La 4f": 5, "Ge 4p": 1, "the rest": 8}, "shares_of_the_highest_filled_state_percent": {"S 3p": 94, "La 5d": 1, "Tl 6p": 1, "Ge 4p": 1, "the rest": 2}, "shares_of_the_lowest_empty_state_percent": {"La 5d": 31, "S 3p": 24, "Ge 4s": 22, "Tl 6p": 12, "La 4f": 2, "Ge 4p": 1, "the rest": 8}}, "structure": {"cell": {"a": 6.663, "b": 6.61, "c": 8.598, "beta": 107.6}, "sites": [["Tl", "2e", 0.2347, 0.25, 0.4331], ["La", "2e", 0.2623, 0.25, 0.9426], ["Ge", "2e", 0.713, 0.25, 0.8089], ["S", "2e", 0.9032, 0.25, 0.0716], ["S", "2e", 0.909, 0.25, 0.6462], ["S", "4f", 0.5054, 0.0092, 0.2285]], "relaxed_in": "r²SCAN+rVV10", "starting_structure": "a calculated one from the Alexandria database"}, "ground_state": {"method": "r²SCAN+rVV10", "program": "our DFT code", "energy_above_hull_meV_per_atom": 0, "magnetic_order": "none"}, "notes_on_the_results": {"notes": ["Part of Tl 6p lies far down, among the s bands, which pull its lower mark down to −12.7 eV, and can pull its centre too, which comes out at −4.14 eV, so neither is given as a value.", "Part of La 5d lies far down, among the s bands, which pull its lower mark down to −11.8 eV, and can pull its centre too, which comes out at −3.17 eV, so neither is given as a value.", "Part of Ge 4p lies far down, among the s bands, which pull its lower mark down to −12.0 eV, and can pull its centre too, which comes out at −6.19 eV, so neither is given as a value."]}, "run_times": {"this_property": ["Our DFT code, r²SCAN+rVV10 single point with density of states (14 atoms, 48 k-points, 567-point k-mesh for the density of states): 58 s on 16 vCPUs (Intel Xeon)."]}}